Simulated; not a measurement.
{"formula": "Sc3In3HfSe8", "space_group": "R-3m", "property": "spin–orbit splittings at the band edges", "method": {"name": "r²SCAN with spin–orbit coupling", "program": "dft", "known_error": "In our tests on 11 semiconductors with no atom heavier than tellurium, r²SCAN's split-off energies were typically 5% under the measured ones (in Carrier and Wei, arXiv:cond-mat/0403409), while its gaps are usually too narrow, and its spin splittings have had only one test against measurement (Sakano et al., arXiv:1205.3005)."}, "notes": ["The bands, and so the gap, were made self-consistent with spin–orbit coupling, with no atom moved.", "The crystal has an inversion, which with time reversal keeps every level twofold, so no band's spins are split.", "The ground state's gap with the coupling is from another run, whose band edges were sought in another way.", "Coordinates of k are in the reciprocal axes of the conventional cell."], "caution": "The crystal's structure or ground state is in some doubt; see the notes after the results.", "values": {"r²SCAN_gap_without_the_coupling_eV": 0.09, "r²SCAN_gap_with_the_coupling_eV": 0.07, "valence_top_at": "zone-boundary point k = (0, 0, 1.5)", "conduction_bottom_at": "near k = (0, 0, 1)", "valence_spin_splitting_meV": 0, "valence_spin_splitting_coefficient_α_eV_Å": 0, "conduction_spin_splitting_meV": 0, "conduction_spin_splitting_coefficient_α_eV_Å": 0}, "structure": {"cell": {"a": 7.708, "c": 22.849}, "sites": [["Sc", "9d", 0.5, 0, 0.5], ["In", "9e", 0.5, 0, 0], ["Hf", "3b", 0, 0, 0.5], ["Se", "6c", 0, 0, 0.2334], ["Se", "18h", 0.165, 0.835, 0.5673]], "relaxed_in": "r²SCAN+rVV10", "starting_structure": "a calculated one from the Alexandria database"}, "ground_state": {"method": "r²SCAN+rVV10", "program": "dft", "energy_above_hull_meV_per_atom": 27, "magnetic_order": "none"}, "notes_on_the_results": {"notes": ["Without the coupling, neither edge is a threefold level that lies clear of the other bands, so no split-off energy is given.", "The remaining notes are on the crystal's structure and ground state.", "In r²SCAN+rVV10, a gap as narrow as this crystal's is often half the real one, or less."]}, "run_times": {"this_property": ["r²SCAN single point, 2 runs (15 atoms): 9 s (25 k-points) and 17 s (100 k-points) on 4 vCPUs (AMD EPYC).", "r²SCAN single point (15 atoms, 245 k-points): 13 s on 16 vCPUs (AMD EPYC).", "r²SCAN single point with band energies (15 atoms, 4×4×4 k-mesh, bands at 51 k-points): 14 s on 16 vCPUs (AMD EPYC).", "r²SCAN single point with band energies (15 atoms, 4×4×4 k-mesh, bands at 21 k-points): 21 s on 4 vCPUs (AMD EPYC).", "r²SCAN+SOC single point with band energies (15 atoms, 50 k-points, with a search for the band edges over many further k-points): 19 s on 16 vCPUs (AMD EPYC).", "Together these used 15 vCPU-minutes."]}}